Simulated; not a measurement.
{"series": "SiBrI* → SiI* + Br*, on the clean faces of conductors", "what_changes": "the face", "about": "These values are gathered from the members' own records, and the series may have further members that aren't given here. A pair of members is compared in the methods that have both. The methods disagree on it if two put it in opposite orders, each by more than any stated margin, and it's otherwise too close to tell if one is within that margin. Signs are counted likewise. A percentage is null where the mean size is within the margin. Agreement between methods doesn't show that they're right.", "quantities": [{"quantity": "the reaction's energy, in eV", "methods_and_checks": ["Plane-wave PAW DFT. rev-vdW-DF2 made the structures and vibrations, from starts that learned potentials proposed, and r²SCAN+rVV10, optB88-vdW and RPBE are single points on those structures. optB88-vdW is close kin to rev-vdW-DF2, so their agreement shows little, and RPBE has no dispersion, so it binds large fragments too weakly. A star marks what is adsorbed. Each fragment is alone in its cell on a clean face, where a film that grows is crowded and rough. Energies are electronic, with no zero-point energy unless they say so. Against 9 binding energies of H, O and small molecules on Ru, Rh and Ir, derived from measurements, the mean absolute error was 0.33 eV (29% of the mean size) in rev-vdW-DF2, 0.49 (43%) in r²SCAN+rVV10, 0.33 (29%) in optB88-vdW and 0.29 (25%) in RPBE. In rev-vdW-DF2, all of them were too strong. RPBE's error is mostly that of NH₃ and two alkanes, which it binds too weakly or not at all. In rev-vdW-DF2, 7 differences between them of over 0.2 eV (0.61 on average) were 25% off, and 100% had the right sign. So rev-vdW-DF2 missed our pass mark (0.2 eV and 25%, with differences under 50% off and 85% right in sign). Trends between faces are barely tested. No measured case had a halogen, a precursor or a large ligand, or was on Mo or a compound."], "members": [{"member": "C49-TiSi₂(021)", "rev-vdW-DF2": -0.8, "r²SCAN+rVV10": -0.98, "optB88-vdW": -0.74, "RPBE": -0.93}, {"member": "C54-TiSi₂(111)", "rev-vdW-DF2": -0.03, "r²SCAN+rVV10": 0.01, "optB88-vdW": 0.07, "RPBE": 0.05}, {"member": "C54-TiSi₂(131)", "note": "SiBrI* is 0.81 eV higher in rev-vdW-DF2 in the lowest pose found with no bond past the usual limit.", "rev-vdW-DF2": -0.53, "r²SCAN+rVV10": -0.49, "optB88-vdW": -0.56, "RPBE": -0.59}, {"member": "HfSi(210)", "rev-vdW-DF2": -0.18, "r²SCAN+rVV10": -0.22, "optB88-vdW": -0.24, "RPBE": -0.32}, {"member": "Mo₃Si(110)", "rev-vdW-DF2": 0.0, "r²SCAN+rVV10": -0.05, "optB88-vdW": 0.03, "RPBE": -0.08}, {"member": "Mo₅Si₃(110)", "rev-vdW-DF2": -0.49, "r²SCAN+rVV10": -0.55, "optB88-vdW": -0.46, "RPBE": -0.42}, {"member": "NbSi₂(10-12)", "note": "SiI* has a pose 0.26 eV lower in rev-vdW-DF2 that counts as broken, though its Si–I distance is only 3.29 Å, so its energy depends on where a bond is taken to end.", "rev-vdW-DF2": -0.92, "r²SCAN+rVV10": -1.03, "optB88-vdW": -0.87, "RPBE": -0.88}, {"member": "ScSi(010)", "rev-vdW-DF2": -1.68, "r²SCAN+rVV10": -1.81, "optB88-vdW": -1.72, "RPBE": -1.54}, {"member": "TaSi₂(10-12)", "rev-vdW-DF2": -0.83, "r²SCAN+rVV10": -0.94, "optB88-vdW": -0.77, "RPBE": -0.76}, {"member": "TiSi(210)", "rev-vdW-DF2": 0.09, "r²SCAN+rVV10": 0.08, "optB88-vdW": 0.07, "RPBE": 0.03}, {"member": "ZrSi₂(021)", "rev-vdW-DF2": -0.97, "r²SCAN+rVV10": -1.03, "optB88-vdW": -0.89, "RPBE": -0.94}, {"member": "hexagonal MoSi₂(10-11)", "note": "SiBrI* moves an atom of the slab by 0.87 Å, so it doesn't simply lie on the face as that was cut. Br* moves an atom of the slab by 0.8 Å, so it doesn't simply lie on the face as that was cut.", "rev-vdW-DF2": -0.51, "r²SCAN+rVV10": -0.61, "optB88-vdW": -0.42, "RPBE": -0.51}, {"member": "tetragonal MoSi₂(110)", "rev-vdW-DF2": -0.15, "r²SCAN+rVV10": -0.25, "optB88-vdW": -0.16, "RPBE": -0.21}, {"member": "tetragonal MoSi₂(112)", "note": "SiI* moves distant atoms of the slab by up to 0.43 Å, so its energy may include a change of the face itself.", "rev-vdW-DF2": -0.32, "r²SCAN+rVV10": -0.37, "optB88-vdW": -0.24, "RPBE": -0.47}, {"member": "tetragonal WSi₂(112)", "rev-vdW-DF2": -0.32, "r²SCAN+rVV10": -0.38, "optB88-vdW": -0.32, "RPBE": -0.48}], "agreement": {"margin": 0.05, "all methods but RPBE": {"on_each_member's_sign": {"agree": 13, "disagree": 0, "too_close_to_tell": 2}, "on_each_pair's_order": {"agree": 92, "disagree": 2, "too_close_to_tell": 11}}, "all methods": {"on_each_member's_sign": {"agree": 12, "disagree": 0, "too_close_to_tell": 3}, "on_each_pair's_order": {"agree": 88, "disagree": 3, "too_close_to_tell": 14}}, "r²SCAN+rVV10 against rev-vdW-DF2": {"on_each_member's_sign": {"agree": 13, "disagree": 0, "too_close_to_tell": 2}, "on_each_pair's_order": {"agree": 95, "disagree": 0, "too_close_to_tell": 10}, "mean_difference": -0.0653, "mean_absolute_difference_as_percent_of_the_mean_size": 14.6, "mean_absolute_difference_in_changes_between_members_as_percent_of_their_mean_size": 12.9}, "optB88-vdW against rev-vdW-DF2": {"on_each_member's_sign": {"agree": 13, "disagree": 0, "too_close_to_tell": 2}, "on_each_pair's_order": {"agree": 94, "disagree": 0, "too_close_to_tell": 11}, "mean_difference": 0.028, "mean_absolute_difference_as_percent_of_the_mean_size": 9.5, "mean_absolute_difference_in_changes_between_members_as_percent_of_their_mean_size": 11.5}, "RPBE against rev-vdW-DF2": {"on_each_member's_sign": {"agree": 12, "disagree": 0, "too_close_to_tell": 3}, "on_each_pair's_order": {"agree": 90, "disagree": 1, "too_close_to_tell": 14}, "mean_difference": -0.0273, "mean_absolute_difference_as_percent_of_the_mean_size": 16.2, "mean_absolute_difference_in_changes_between_members_as_percent_of_their_mean_size": 21.3}}}, {"quantity": "the barrier, as the rise from the reactants to the highest of them, the top and the products, in eV", "methods_and_checks": ["Plane-wave PAW DFT. rev-vdW-DF2 made the structures and vibrations, from starts that learned potentials proposed, and r²SCAN+rVV10, optB88-vdW and RPBE are single points on those structures. optB88-vdW is close kin to rev-vdW-DF2, so their agreement shows little, and RPBE has no dispersion, so it binds large fragments too weakly. A star marks what is adsorbed. Each fragment is alone in its cell on a clean face, where a film that grows is crowded and rough. Energies are electronic, with no zero-point energy unless they say so. Against 15 barriers of small molecules on Ru, Rh, Ir and NiAl, derived from measurements (three are those of functionals that match molecular beams, one of them RPBE), the mean absolute error was 0.41 eV (46% of the mean size) in rev-vdW-DF2, 0.50 (55%) in r²SCAN+rVV10, 0.35 (39%) in optB88-vdW and 0.16 (18%) in RPBE. On average rev-vdW-DF2 put the 7 from the gas 0.56 eV (77%) too low, the 5 splittings on the surface 0.29 eV (31%) too low and the 3 recombinations 0.28 eV (22%) too high. In rev-vdW-DF2, 29 differences between them of over 0.2 eV (0.87 on average) were 58% off, and 86% had the right sign. So rev-vdW-DF2 missed our pass mark (0.2 eV and 25%, with differences under 50% off and 85% right in sign). RPBE met it. Trends between faces are barely tested. No measured case had a halogen, a precursor or a large ligand, or was on Mo or a silicide."], "members": [{"member": "C49-TiSi₂(021)", "note": "The top moves an atom of the slab by 1.23 Å, so it doesn't simply lie on the face as that was cut.", "rev-vdW-DF2": 0.23, "r²SCAN+rVV10": 0.22, "optB88-vdW": 0.15, "RPBE": 0.2}, {"member": "C54-TiSi₂(111)", "note": "On a rigid slab the saddle has no imaginary mode, so its lowest one is left out of the rates.", "rev-vdW-DF2": 0.41, "r²SCAN+rVV10": 0.53, "optB88-vdW": 0.46, "RPBE": 0.64}, {"member": "C54-TiSi₂(131)", "note": "Further bonds part past its top. SiBrI* is 0.81 eV higher in rev-vdW-DF2 in the lowest pose found with no bond past the usual limit.", "rev-vdW-DF2": 0.0, "r²SCAN+rVV10": 0.0, "optB88-vdW": 0.02, "RPBE": 0.01}, {"member": "HfSi(210)", "rev-vdW-DF2": 0.11, "r²SCAN+rVV10": 0.15, "optB88-vdW": 0.08, "RPBE": 0.12}, {"member": "Mo₃Si(110)", "rev-vdW-DF2": 0.34, "r²SCAN+rVV10": 0.4, "optB88-vdW": 0.34, "RPBE": 0.35}, {"member": "Mo₅Si₃(110)", "rev-vdW-DF2": 0.58, "r²SCAN+rVV10": 0.66, "optB88-vdW": 0.61, "RPBE": 0.61}, {"member": "NbSi₂(10-12)", "note": "SiI* has a pose 0.26 eV lower in rev-vdW-DF2 that counts as broken, though its Si–I distance is only 3.29 Å, so its energy depends on where a bond is taken to end.", "rev-vdW-DF2": 0.14, "r²SCAN+rVV10": 0.18, "optB88-vdW": 0.13, "RPBE": 0.19}, {"member": "ScSi(010)", "note": "In DFT a rough band between a minimum of the reactants and one of the products showed no saddle above both, so the top is the highest minimum on it. Further bonds part past its top.", "r²SCAN+rVV10": 0.2, "optB88-vdW": 0.16, "RPBE": 0.14}, {"member": "TaSi₂(10-12)", "rev-vdW-DF2": 0.19, "r²SCAN+rVV10": 0.22, "RPBE": 0.21}, {"member": "TiSi(210)", "rev-vdW-DF2": 0.14, "r²SCAN+rVV10": 0.19, "optB88-vdW": 0.11, "RPBE": 0.16}, {"member": "ZrSi₂(021)", "rev-vdW-DF2": 0.1, "r²SCAN+rVV10": 0.27, "optB88-vdW": 0.16, "RPBE": 0.31}, {"member": "hexagonal MoSi₂(10-11)", "note": "SiBrI* moves an atom of the slab by 0.87 Å, so it doesn't simply lie on the face as that was cut. Br* moves an atom of the slab by 0.8 Å, so it doesn't simply lie on the face as that was cut.", "r²SCAN+rVV10": 0.26, "optB88-vdW": 0.28, "RPBE": 0.15}, {"member": "tetragonal MoSi₂(110)", "note": "On the lowest proposed path DFT found no saddle, and its start relaxed straight to the products.", "rev-vdW-DF2": 0.0, "r²SCAN+rVV10": 0.0, "optB88-vdW": 0.02, "RPBE": 0.06}, {"member": "tetragonal MoSi₂(112)", "note": "SiI* moves distant atoms of the slab by up to 0.43 Å, so its energy may include a change of the face itself.", "rev-vdW-DF2": 0.16, "r²SCAN+rVV10": 0.22, "optB88-vdW": 0.18}, {"member": "tetragonal WSi₂(112)", "rev-vdW-DF2": 0.25, "r²SCAN+rVV10": 0.29, "optB88-vdW": 0.29, "RPBE": 0.29}]}]}